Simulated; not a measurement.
{"formula": "Na14Mn2O9", "space_group": "P-3", "property": "Bader charges", "method": {"name": "r²SCAN+U (U = 1.7 eV on Mn), with Bader's analysis of the density", "program": "our DFT code", "known_error": "In our tests on over 100 crystals, our DFT code's and VASP's mean charges of an element differed by 0.01 e in the median, and by about 0.3 e at most, in perchlorates, where our DFT code's match a calculation with all the electrons."}, "notes": ["Sites are numbered by element in the order of the structure's list, and are given only where an element's atoms differ by 0.05 e or more.", "A Bader charge is not an oxidation state: in a salt it's usually smaller, and in an alloy it also counts how the atoms share the space.", "Our own script averages the atoms' charges, and gives any maximum of the density on a bond between two like atoms of a non-metal or metalloid to those atoms.", "The remaining notes are on the crystal's structure and ground state.", "In our tests on oxides of divalent Mn or Ni, the gap in r²SCAN with a U was mostly too narrow, by up to 1.8 eV.", "r²SCAN+U can choose the wrong magnetic order, or give one to a crystal that really has none."], "structure": {"cell": {"a": 6.625, "c": 9.287}, "sites": [["Na", "2c", 0, 0, 0.2522], ["Na", "6g", 0.0398, 0.36, 0.0912], ["Na", "6g", 0.0663, 0.6901, 0.4088], ["Mn", "2d", "1/3", "2/3", 0.7379], ["O", "1a", 0, 0, 0], ["O", "2d", "1/3", "2/3", 0.9615], ["O", "6g", 0.0525, 0.6953, 0.6625]], "relaxed_in": "r²SCAN+U (U = 1.7 eV on Mn)", "starting_structure": "a measured one from the Crystallography Open Database"}, "values": {"mean_charges_e": {"Na": 0.83, "Mn": 1.29, "O": -1.58}, "charges_of_unlike_sites_e": {"O1": -1.63, "O2": -1.57, "O3": -1.57}, "mean_basin_volumes_Å3": {"Na": 9.2, "Mn": 14.0, "O": 21.8}}, "ground_state": {"method": "r²SCAN+U", "program": "our DFT code", "energy_above_hull_meV_per_atom": 0, "magnetic_order": "ferromagnetic"}, "run_times": {"this_property": ["Our DFT code, r²SCAN+U single point with Bader charges (25 atoms, 144 k-points, spin-polarised): 33 s on 16 vCPUs (AMD EPYC)."]}}